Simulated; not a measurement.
{"formula": "C7H5Cl2NO", "space_group": "Cc", "property": "electric field gradients and quadrupole couplings", "method": {"name": "r²SCAN+rVV10", "program": "dft", "known_error": "In our tests on 74 crystals, 83 quadrupole couplings of various elements lay typically 10% from the measured ones, and within 25% four times in five, though small ones can be far off."}, "notes": ["The gradients are for atoms at rest. Vzz is the tensor's principal value of largest size. A coupling is the size of eQVzz/h, for the isotope's tabulated quadrupole moment Q (Stone, IAEA, INDC(NDS)-0833, 2021). A site's number counts its element's sites in the structure's order.", "Our tests had no ²H, and no ¹⁴N in a molecule. Where water or a CH₃, NH₃ or NH₄ group turns, a measured coupling is an average, and can be far smaller.", "The remaining notes are on the crystal's structure and ground state.", "In a crystal of molecules, the gap in r²SCAN+rVV10 was typically 35 to 45% narrower than by G₀W₀ in our tests."], "structure": {"cell": {"a": 7.831, "b": 14.503, "c": 7.033, "beta": 108.22}, "sites": [["C", "4a", 0, 0.0232, 0], ["C", "4a", 0.0144, 0.072, 0.5098], ["C", "4a", 0.024, 0.2301, 0.0017], ["C", "4a", 0.1476, 0.0753, 0.1109], ["C", "4a", 0.1677, 0.118, 0.6241], ["C", "4a", 0.3042, 0.0316, 0.228], ["C", "4a", 0.3113, 0.0636, 0.7329], ["H", "4a", 0.0623, 0.302, 0.0434], ["H", "4a", 0.1748, 0.1925, 0.6279], ["H", "4a", 0.2528, 0.2044, 0.2176], ["H", "4a", 0.3785, 0.4438, 0.409], ["H", "4a", 0.4197, 0.0716, 0.313], ["O", "4a", 0.3855, 0.2904, 0.3676], ["N", "4a", 0.1472, 0.1714, 0.1143], ["Cl", "4a", 0.3311, 0.3638, 0.8694], ["Cl", "4a", 0.5075, 0.1158, 0.8799]], "relaxed_in": "r²SCAN+rVV10", "starting_structure": "a measured one from the Crystallography Open Database"}, "values": {"sites": {"C1": {"Vzz_1e21_V_per_m2": 2.01, "asymmetry": 0.54}, "C2": {"Vzz_1e21_V_per_m2": -3.55, "asymmetry": 0.65}, "C3": {"Vzz_1e21_V_per_m2": 3.66, "asymmetry": 0.63}, "C4": {"Vzz_1e21_V_per_m2": -2.83, "asymmetry": 0.25}, "C5": {"Vzz_1e21_V_per_m2": 1.56, "asymmetry": 0.26}, "C6": {"Vzz_1e21_V_per_m2": 1.57, "asymmetry": 0.02}, "C7": {"Vzz_1e21_V_per_m2": -3.44, "asymmetry": 0.63}, "H1": {"Vzz_1e21_V_per_m2": 2.54, "asymmetry": 0.09, "isotope": "2H", "quadrupole_coupling_size_MHz": 0.176, "highest_NQR_line_MHz": 0.136}, "H2": {"Vzz_1e21_V_per_m2": 2.92, "asymmetry": 0.08, "isotope": "2H", "quadrupole_coupling_size_MHz": 0.202, "highest_NQR_line_MHz": 0.155}, "H3": {"Vzz_1e21_V_per_m2": 2.64, "asymmetry": 0.24, "isotope": "2H", "quadrupole_coupling_size_MHz": 0.183, "highest_NQR_line_MHz": 0.148}, "H4": {"Vzz_1e21_V_per_m2": 2.87, "asymmetry": 0.07, "isotope": "2H", "quadrupole_coupling_size_MHz": 0.199, "highest_NQR_line_MHz": 0.152}, "H5": {"Vzz_1e21_V_per_m2": 2.9, "asymmetry": 0.1, "isotope": "2H", "quadrupole_coupling_size_MHz": 0.2, "highest_NQR_line_MHz": 0.155}, "O": {"Vzz_1e21_V_per_m2": -14.5, "asymmetry": 0.21, "isotope": "17O", "quadrupole_coupling_size_MHz": 8.99, "highest_NQR_line_MHz": 2.67}, "N": {"Vzz_1e21_V_per_m2": -5.6, "asymmetry": 0.67, "isotope": "14N", "quadrupole_coupling_size_MHz": 2.77, "highest_NQR_line_MHz": 2.54}, "Cl1": {"Vzz_1e21_V_per_m2": 35.3, "asymmetry": 0.14, "Vzz_axis": "towards a neighbouring C", "isotope": "35Cl", "quadrupole_coupling_size_MHz": 69.8, "highest_NQR_line_MHz": 35.0}, "Cl2": {"Vzz_1e21_V_per_m2": 35.5, "asymmetry": 0.13, "Vzz_axis": "towards a neighbouring C", "isotope": "35Cl", "quadrupole_coupling_size_MHz": 70.2, "highest_NQR_line_MHz": 35.2}}}, "ground_state": {"method": "r²SCAN+rVV10", "program": "dft", "energy_above_hull_meV_per_atom": 268, "magnetic_order": "none"}, "notes_on_the_results": {"notes": ["By Löwdin's projections, Cl1's p orbital along the axis of Vzz holds 1.28 electrons, and the two across it 1.94 each on average; Cl2's p orbital along the axis of Vzz holds 1.27 electrons, and the two across it 1.94 each on average. These counts move charge from anions to cations, so they compare only between sites with like neighbours, and to about 0.03 electron. In our tests such counts followed large changes of a gradient, but not always those of about 10%.", "The remaining notes are on the crystal's structure and ground state.", "Its volume ends 6% smaller than in the measured structure from which it began. The calculation leaves out thermal and zero-point expansion."]}, "run_times": {"this_property": ["r²SCAN+rVV10 single point with electric field gradients (32 atoms, 120 k-points): 19 s on 16 vCPUs (AMD EPYC).", "r²SCAN+rVV10 single point (32 atoms, 120 k-points): 21 s on 16 vCPUs (AMD EPYC).", "Together these used 11 vCPU-minutes."]}}